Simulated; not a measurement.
{"formula": "BiTeI", "space_group": "P3m1", "property": "the optical frequencies, with the atoms that move in each", "method": {"name": "lattice dynamics at Γ, starting from the crystal as relaxed in vdW-DF2", "program": "VASP 6.6.1", "run_in": "vdW-DF2", "as_run": ["VASP calculated the vibrations at Γ from displacements in vdW-DF2, for the relaxed crystal."], "in_general": "The harmonic frequencies at the zone centre of the primitive cell are calculated in the ground state's own method and magnetic order, for a metal or an insulator. They leave out the longitudinal shift, anharmonicity and the rest of the zone, so they can't show that a crystal is stable. Against 15 or more crystals' measurements, r²SCAN's and HSE06's highest frequency was typically 2 or 3% off, more if soft. Our DFT code gives the force constants, or VASP the forces on displaced atoms, from which our own scripts take them. The scripts impose the crystal's symmetry and the acoustic sum rule, and find the modes.", "caveats": ["It is sometimes given in P3, a subgroup of this structure's P3m1."]}, "notes": ["VASP calculated the vibrations at Γ from displacements in vdW-DF2, for the relaxed crystal."], "values": {"lowest_optical_vibration_at_Γ_in_cm⁻¹": 49, "highest_vibration_at_Γ_without_the_longitudinal_shift_in_cm⁻¹": 132}, "structure": {"cell": {"a": 4.575, "c": 7.212}, "sites": [["Bi", "1a", 0, 0, 0], ["Te", "1b", "1/3", "2/3", 0.2391], ["I", "1c", "2/3", "1/3", 0.6971]], "relaxed_in": "vdW-DF2", "starting_structure": "a calculated one from the Materials Project"}, "notes_on_the_results": {"notes": ["Optical vibrations at Γ in cm⁻¹, each with the element that has the largest share of its kinetic energy: 49 (×2, 65% I), 87 (71% I), 94 (×2, 72% Te), 132 (55% Te). In a polar crystal these are the transverse frequencies.", "Each element's frequency in cm⁻¹, if one of its atoms moved in every primitive cell, all in step, with the other atoms held, as a root mean square over sites and directions: Bi 68, Te 89 and I 58. The root mean square of all the frequencies at Γ, with the three acoustic ones as zero, is 73 cm⁻¹."]}, "run_times": {"this_calculation": ["VASP, vdW-DF2 forces in one displaced cell for Γ phonons, 12 runs (3 atoms): from 54 s to 37 min (both of those: 240 k-points) on 16 vCPUs, summing to 91 min."]}}